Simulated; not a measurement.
{"formula": "C11H9NO2", "space_group": "P-1", "property": "relaxed structure and formation energy", "method": {"name": "r²SCAN+rVV10", "program": "dft", "known_error": "On molecular and organic crystals with hydrogen in our tests, none with a Hubbard U, it put 14 formation energies 0.1 eV per atom below their measured enthalpies, and made volumes 5% too small, on average. Its competing phases and elements may have used any of our builds. Put on one zero, their energies agreed within 0.13 meV per atom in nine of ten, but about one magnetic run in fifty ended in another state."}, "notes": ["The hull is built from a list of measured and predicted phases of these elements, in the same method. Most of those were relaxed by a learned potential and then loosely by DFT, which in a few left the potential's cell as it was.", "The formation energy leaves out zero-point energy, which matters with so much hydrogen.", "The cohesive energy is relative to free atoms, and not to free molecules.", "An organic compound can lie far above the hull and still keep, since its bonds change only over high barriers.", "The groups are judged by their atoms' distances, and leave out bonds to metals.", "A label such as C1 counts that element's sites, in the structure's order.", "The formation energy is relative to graphite, H₂ molecules, O₂ molecules and N₂ molecules.", "Our list of phases has no other structure of this formula, so none was compared."], "caution": "Some of these results are doubtful; see the notes after them.", "values": {"formation_energy_eV_per_atom": -0.147, "energy_above_hull_meV_per_atom": 225, "cohesive_energy_eV_per_atom": 5.2, "band_gap_eV": 1.84, "gap_is_direct": false, "least_direct_gap_eV": 1.96, "density_g_per_cm3": 1.48, "volume_Å3_per_atom": 9.15, "magnetic_order": "none", "covalent_groups_of_non_metals_per_formula_unit": {"C11H9NO2": 1}, "dimensions_of_bonding": 0, "is_polar": false, "nearest_neighbours_Å": {"C–H": 1.08, "C–O": 1.21, "C–N": 1.3, "C–C": 1.35}, "neighbours": {"C1, C2, C4, C5, C8 and C10": "1 H at 1.08 to 1.09 Å and 2 C at 1.35 to 1.44 Å (C–C–C 120 to 129°)", "C3": "2 O at 1.21 and 1.37 Å and 1 C at 1.48 Å", "C6": "1 C at 1.35 Å, 1 N at 1.37 Å and 1 O at 1.39 Å", "C7": "1 N at 1.30 Å and 2 C at 1.47 and 1.48 Å", "C9": "3 H (2 at 1.09 and 1 at 1.10 Å) and 1 C at 1.47 Å", "C11": "3 C (2 at 1.41 and 1 at 1.44 Å)", "H1, H2, H3, H4, H5, H6, H7, H8 and H9": "1 C at 1.08 to 1.10 Å", "O1": "2 C at 1.37 and 1.39 Å (106° apart)", "O2": "1 C at 1.21 Å", "N": "2 C at 1.30 and 1.37 Å (107° apart)"}, "lowest_mixture_of_other_formulas": [{"formula": "C", "share_of_atoms": 0.457}, {"formula": "NH3·H2O", "space_group": "Pbca", "share_of_atoms": 0.304, "formation_energy_eV_per_atom": -0.675}, {"formula": "H2O", "space_group": "R-3", "share_of_atoms": 0.13, "formation_energy_eV_per_atom": -1.067, "structure_is_from": "the Materials Project"}, {"formula": "CH4", "space_group": "I-43m", "share_of_atoms": 0.109, "formation_energy_eV_per_atom": -0.258, "structure_is_from": "the Materials Project"}], "energy_above_that_mixture_meV_per_atom": 225}, "measured": ["Measured at 193 K: a = 6.001 Å, b = 7.237 Å, c = 10.928 Å, α = 95.40°, β = 101.03° and γ = 102.05° (Ramtohul et al., Chemical Communications, 2001; COD 7125536). The relaxed volume is 6.7% smaller. In the measured cell, the relaxed fractional coordinates put every atom but H within 0.27 Å of its measured place, and every H within 0.42 Å. A measured place of H is often rough, above all where it was found with X-rays, which hardly see H and put it too near the atom that it is bonded to.", "Measured: volume 9.81 Å³/atom (150 K, diffraction)."], "structure": {"cell": {"a": 5.803, "b": 7.298, "c": 10.466, "alpha": 100.73, "beta": 97.68, "gamma": 100.92}, "sites": [["C", "2i", -0.0333, 0.1206, 0.1697], ["C", "2i", -0.0175, 0.0729, 0.293], ["C", "2i", 0.0726, 0.6414, 0.245], ["C", "2i", 0.1646, 0.2279, 0.1353], ["C", "2i", 0.1938, 0.1342, 0.383], ["C", "2i", 0.3178, 0.6962, 0.4353], ["C", "2i", 0.32, 0.7258, 0.2355], ["C", "2i", 0.3758, 0.6902, 0.5637], ["C", "2i", 0.3944, 0.7648, 0.1123], ["C", "2i", 0.3783, 0.2865, 0.2241], ["C", "2i", 0.3961, 0.2421, 0.3499], ["H", "2i", 0.1717, 1.0128, 0.6814], ["H", "2i", 0.2, 0.926, 0.8994], ["H", "2i", 0.151, 0.2672, 0.04], ["H", "2i", 0.2059, 0.0989, 0.4793], ["H", "2i", 0.2303, 0.6225, 0.6059], ["H", "2i", 0.2827, 0.6619, 0.027], ["H", "2i", 0.3723, 0.9078, 0.1027], ["H", "2i", 0.419, 0.241, 0.8859], ["H", "2i", 0.466, 0.6296, 0.8016], ["O", "2i", 0.0816, 0.6249, 0.3736], ["O", "2i", 0.1087, 0.4081, 0.8361], ["N", "2i", 0.4576, 0.7571, 0.3497]], "relaxed_in": "r²SCAN+rVV10", "before_relaxation": {"source": "a measured one from the Crystallography Open Database", "space_group": "P-1", "cell": {"a": 6.001, "b": 7.237, "c": 10.928, "alpha": 95.4, "beta": 101.03, "gamma": 102.05}, "sites": [["C", "2i", 0.0007, 0.118, 0.1788], ["C", "2i", 0.0073, 0.0817, 0.3019], ["C", "2i", 0.0752, 0.6359, 0.234], ["C", "2i", 0.2007, 0.2165, 0.1472], ["C", "2i", 0.2101, 0.1439, 0.3932], ["C", "2i", 0.3093, 0.693, 0.4241], ["C", "2i", 0.3218, 0.7189, 0.2306], ["C", "2i", 0.361, 0.6909, 0.5485], ["C", "2i", 0.3996, 0.754, 0.1122], ["C", "2i", 0.4063, 0.2759, 0.2377], ["C", "2i", 0.4151, 0.2418, 0.3619], ["H", "2i", 0.1297, 0.9868, 0.6766], ["H", "2i", 0.1401, 0.9246, 0.8833], ["H", "2i", 0.197, 0.2433, 0.0635], ["H", "2i", 0.2113, 0.1206, 0.4774], ["H", "2i", 0.2333, 0.6378, 0.5838], ["H", "2i", 0.3023, 0.6578, 0.043], ["H", "2i", 0.385, 0.8813, 0.0936], ["H", "2i", 0.4371, 0.254, 0.8782], ["H", "2i", 0.4563, 0.6591, 0.7851], ["O", "2i", 0.0776, 0.6215, 0.3581], ["O", "2i", 0.0986, 0.4123, 0.8479], ["N", "2i", 0.452, 0.7518, 0.3422]]}}, "notes_on_the_results": {"notes": ["DFT reaches this structure both by itself and after a learned potential has taken the relaxation's first steps. No distortion of lower symmetry was looked for, except any that an order of spins or orbitals brings, so the crystal may be unstable against one.", "Its volume ends 7% smaller than in the measured structure from which it began. The calculation leaves out thermal and zero-point expansion.", "The strongest bonds, judged by their lengths, form separate C₁₁H₉O₂N groups, and the shortest contact between those is H–H at 2.26 Å. Between atoms other than H it is C–C at 3.19 Å.", "No moments survive from a start with parallel spins.", "The band gap is indirect, from a point near k = (−0.18, 0.28, 0.09) to the zone-boundary point k = (0.5, 0, 0). The least direct gap lies at the zone-boundary point k = (0.5, 0, −0.5). Here k is in the reciprocal axes of the conventional cell.", "In our tests on crystals of molecules, so narrow a gap in r²SCAN+rVV10 was typically 25 to 40% narrower than HSE06's, which may itself be too narrow."]}, "run_times": {"relaxation_and_ground_state": ["The learned potential PET-MAD, first guess at the structure, which DFT may not use (46 atoms): 3.6 min on 4 vCPUs (AMD EPYC).", "r²SCAN+rVV10 single point, 2 runs (46 atoms, 24 k-points, spin-polarised): 12 to 13 s each on 16 vCPUs (AMD EPYC).", "r²SCAN+rVV10 relaxation, 5 runs (46 atoms): from 8 s (24 k-points, 2 steps) to 41 s (24 k-points, 18 steps) on 16 vCPUs (AMD EPYC), summing to 1.8 min.", "r²SCAN+rVV10 single point with band energies, 3 runs (46 atoms, 24 k-points): from 10 s (bands at 17 k-points) to 19 s (bands at 118 k-points) on 16 vCPUs (AMD EPYC), summing to 45 s.", "Together these used 62 vCPU-minutes."]}}